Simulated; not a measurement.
{"formula": "MgIrGe2", "space_group": "Cmcm", "property": "orbital make-up of the electronic states", "method": {"name": "r²SCAN, with Löwdin's projections of the states", "program": "our DFT code", "known_error": "In our tests on 61 crystals, our DFT code and VASP agreed within 0.05 eV on a centre and 1 point on a share nine times in ten, but another choice of orbitals often changes a share by 10 to 60% of itself, and typically moves a centre by 0.1 eV, or by 0.3 for an early metal's d and 0.7 for a metal's p."}, "notes": ["Our DFT code projects the states on free atoms' orbitals, made orthogonal by Löwdin's method, and our own script averages over energy, so counts and shares are approximate.", "A shell's centre is the mean energy of the middle 80% of its filled states, over all its element's atoms, and its marks are the means around their 10% and 90% points. Its count includes its share of the bonds, so a formally empty shell has one too.", "Energies are from the Fermi level, and states are counted down to −12 eV, or −17 for Ge 4s and Ge 4p. A shell may have gaps between its marks, so its centre is a mean and needn't be a level. Weight in a distant band can pull a mark far out, and the centre too.", "Densities of states are of both spins, and are converged to about 5%, except beside narrow peaks and in dips. Those at the Fermi level are averaged over about 0.1 eV, so beside a steep edge they take in its tail.", "The rest of the states lies in shells that aren't named, such as most elements' outer s, or in no orbital, as between the atoms. Most metals' empty p shells aren't projected on, so their neighbours' counts and shares take in part of that weight.", "These states are calculated without spin–orbit coupling, which would split Ir 5d."], "values": {"filled_shells": {"Ir 5d": {"electrons_per_atom": 8.2, "centre_eV": -3.43, "lower_mark_eV": -5.8, "upper_mark_eV": -1.6}, "Ge 4s": {"electrons_per_atom": 1.5, "centre_eV": -9.14, "lower_mark_eV": -11.9, "upper_mark_eV": -3.4}, "Ge 4p": {"electrons_per_atom": 3.0, "centre_eV": -4.11, "lower_mark_eV": -8.6, "upper_mark_eV": -0.9}}, "states_at_the_fermi_level_per_eV_per_atom": 0.25, "mean_states_per_eV_per_atom_in_ranges_from_the_fermi_level": {"−1.5 to 0 eV": 0.35, "−0.3 to 0 eV": 0.25, "0 to 0.3 eV": 0.24, "0 to 1.5 eV": 0.26}, "shares_at_the_fermi_level_percent": {"Ge 4p": 47, "Ir 5d": 29, "Ge 4s": 7, "the rest": 18}, "states_at_the_fermi_level_per_eV_per_atom_of_its_element": {"Ir 5d": 0.28, "Ge 4s": 0.035, "Ge 4p": 0.23}}, "structure": {"cell": {"a": 3.837, "b": 9.271, "c": 7.485}, "sites": [["Mg", "4c", 0, 0.0724, 0.25], ["Ir", "4c", 0, 0.787, 0.25], ["Ge", "8f", 0, 0.3603, 0.0415]], "relaxed_in": "r²SCAN", "starting_structure": "a calculated one from the Alexandria database"}, "ground_state": {"method": "r²SCAN", "program": "our DFT code", "energy_above_hull_meV_per_atom": 11, "magnetic_order": "none"}, "notes_on_the_results": {"notes": ["Within 1.5 eV of the Fermi level the density of states, per eV and atom and averaged over about 0.1 eV, is highest (0.42) at −0.80 eV. Within 1.5 eV of the Fermi level it is lowest (0.24) at +1.05 eV."]}, "run_times": {"this_property": ["Our DFT code, r²SCAN single point with density of states (8 atoms, 500 k-points, 3,249-point k-mesh for the density of states): 24 s on 16 vCPUs (AMD EPYC)."]}}